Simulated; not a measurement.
{"formula": "Sc5MgP6", "space_group": "C2/m", "property": "Bader charges", "method": {"name": "r²SCAN, with Bader's analysis of the density", "program": "our DFT code", "known_error": "In our tests on over 100 crystals, our DFT code's and VASP's mean charges of an element differed by 0.01 e in the median, and by about 0.3 e at most, in perchlorates, where our DFT code's match a calculation with all the electrons."}, "notes": ["A Bader charge is not an oxidation state: in a salt it's usually smaller, and in an alloy it also counts how the atoms share the space.", "Our own script averages the atoms' charges, and gives any maximum of the density on a bond between two like atoms of a non-metal or metalloid to those atoms.", "Electrons between the atoms, as in an electride, count as an atom's unless the density has a maximum there."], "structure": {"cell": {"a": 6.529, "b": 11.317, "c": 6.523, "beta": 109.61}, "sites": [["Sc", "2a", 0, 0, 0], ["Sc", "4g", 0, 0.334, 0], ["Sc", "4h", 0, 0.1671, 0.5], ["Mg", "2d", 0, 0.5, 0.5], ["P", "4i", 0.2467, 0, 0.7528], ["P", "8j", 0.2473, 0.1686, 0.2487]], "relaxed_in": "r²SCAN", "starting_structure": "a calculated one from the Alexandria database"}, "values": {"mean_charges_e": {"Sc": 1.72, "Mg": 1.68, "P": -1.71}, "mean_basin_volumes_Å3": {"Sc": 10.5, "Mg": 5.8, "P": 28.1}}, "ground_state": {"method": "r²SCAN", "program": "our DFT code", "energy_above_hull_meV_per_atom": 76, "magnetic_order": "none"}, "run_times": {"this_property": ["Our DFT code, r²SCAN single point with Bader charges (12 atoms, 448 k-points): 11 s on 16 vCPUs (AMD EPYC)."]}}